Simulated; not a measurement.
{"formula": "TlSr(CO3)2", "space_group": "C2/c", "property": "relaxed structure and formation energy", "method": {"name": "r²SCAN", "program": "our DFT code", "known_error": "On oxides and halides in our tests, it missed measured formation enthalpies by 0.07 eV per atom and volumes by 1% on average. Its competing phases and elements may have used any of our builds. Put on one zero, their energies agreed within 0.13 meV per atom in nine of ten, but about one magnetic run in fifty ended in another state."}, "notes": ["The values with spin–orbit coupling rest on a further run, with no atom moved. All the others leave it out. In our tests on six compounds, our DFT code and VASP differed by 0.01 eV per atom on average in the coupling's effect on the formation energy.", "The hull is built from a list of measured and predicted phases of these elements, in the same method. Most of those were relaxed by a learned potential and then loosely by DFT, which in a few left the potential's cell as it was.", "Without spin–orbit coupling, which lowers free atoms of Tl, Pb, Bi and Po, the cohesive energy is too high.", "The states at the Fermi level are averaged over about 0.1 eV.", "A label such as O1 counts that element's sites, in the structure's order.", "Our list of phases has no other structure of this formula, so none was compared."], "caution": "Some of these results are doubtful; see the notes after them.", "structure": {"cell": {"a": 9.248, "b": 9.704, "c": 6.584, "beta": 110.22}, "sites": [["Tl", "4e", 0, 0.0919, 0.25], ["Sr", "4e", 0, 0.6334, 0.25], ["C", "8f", 0.2602, 0.1602, 0.7667], ["O", "8f", 0.1314, 0.4246, 0.1524], ["O", "8f", 0.1198, 0.1212, 0.6531], ["O", "8f", 0.279, 0.2912, 0.7983]], "relaxed_in": "r²SCAN", "before_relaxation": {"source": "a calculated one from the Alexandria database", "space_group": "C2/c", "cell": {"a": 8.659, "b": 10.622, "c": 6.947, "beta": 108.13}, "sites": [["Tl", "4e", 0, 0.1121, 0.25], ["Sr", "4e", 0, 0.6032, 0.25], ["C", "8f", 0.2476, 0.1414, 0.7474], ["O", "8f", 0.1291, 0.4146, 0.1285], ["O", "8f", 0.13, 0.0735, 0.6266], ["O", "8f", 0.2359, 0.2628, 0.7379]]}}, "values": {"formation_energy_eV_per_atom": -1.761, "energy_above_hull_meV_per_atom": 79, "cohesive_energy_eV_per_atom": 5.38, "band_gap_eV": 0.0, "states_at_fermi_level_per_eV_per_atom": 0.11, "unenhanced_sommerfeld_coefficient_mJ_per_K2_per_mol_of_atoms": 0.26, "density_g_per_cm3": 4.94, "volume_Å3_per_atom": 13.86, "magnetic_order": "none", "formation_energy_with_spin_orbit_eV_per_atom": -1.746, "band_gap_with_spin_orbit_eV": 0.0, "states_at_fermi_level_with_spin_orbit_per_eV_per_atom": 0.11, "dimensions_of_bonding": 3, "is_polar": false, "nearest_neighbours_Å": {"C–O": 1.26, "Tl–O": 2.45, "Sr–O": 2.56}, "neighbours": {"Tl": "6 O (2 at 2.45, 2 at 2.51 and 2 at 2.53 Å)", "Sr": "8 O at 2.56 to 2.79 Å [2 more O at 3.34 Å]", "C": "3 O (1 at 1.26, 1 at 1.29 and 1 at 1.31 Å)", "O1": "1 C at 1.26 Å and 2 Sr at 2.56 and 2.57 Å", "O2": "1 C at 1.31 Å, 2 Tl at 2.51 and 2.53 Å and 1 Sr at 2.79 Å", "O3": "1 C at 1.29 Å, 1 Tl at 2.45 Å and 1 Sr at 2.59 Å"}, "shortest_distances_of_other_pairs_Å": {"Sr–C": 3.1, "Tl–Tl": 3.74}, "lowest_mixture_of_other_formulas": [{"formula": "SrCO3", "space_group": "Pnma", "share_of_atoms": 0.5, "formation_energy_eV_per_atom": -2.464, "structure_is_from": "the Materials Project"}, {"formula": "TlCO3", "space_group": "R-3", "share_of_atoms": 0.5, "formation_energy_eV_per_atom": -1.217, "structure_is_by_analogy": true}], "energy_above_that_mixture_meV_per_atom": 79}, "notes_on_the_results": {"notes": ["DFT reaches this structure both by itself and after a learned potential has taken the relaxation's first steps. No distortion of lower symmetry was looked for, except any that an order of spins or orbitals brings, so the crystal may be unstable against one.", "The crystal's relaxation moved far from the starting structure.", "Through its 6 O, Tl shares edges with 2 Tl and 1 Sr, and corners with 4 Sr and 6 C. Through its 8 O, Sr shares edges with 1 Tl, 2 Sr and 2 C, and corners with 4 Tl and 4 C. Through its 3 O, C shares an edge with 1 Sr, and corners with 3 Tl and 2 Sr.", "The formation energy is relative to hcp Tl, fcc Sr (ferromagnetic in r²SCAN, unlike the real metal; the moments lower that metal by about 8 meV per Sr atom), graphite and O₂ molecules.", "No lower state came from starting with parallel or opposed spins.", "It has no gap, as the valence and conduction bands overlap, by at least 0.49 eV.", "With spin–orbit coupling it has no gap, as the valence and conduction bands overlap by at least 0.49 eV. Without it there is none, as they overlap by at least 0.49 eV. The two overlaps come from different k-points, so a change in them needn't all be the coupling's.", "Its bands, in r²SCAN, touch or overlap only slightly, and that functional can close a real gap."]}, "run_times": {"relaxation_and_ground_state": ["The learned potential PET-MAD, first guess at the structure, which DFT may not use (20 atoms): 18 s on 4 vCPUs (AMD EPYC).", "Our DFT code, r²SCAN single point, 4 runs (20 atoms): from 13 s (40 k-points, spin-polarised) to 28 s (96 k-points, light settings) on 4 vCPUs, summing to 84 s.", "Our DFT code, r²SCAN single point, 8 runs: from 11 s (20 atoms, 80 k-points, spin-polarised, light settings) to 34 s (40 atoms, 48 k-points, spin-polarised, light settings) on 16 vCPUs (Intel Xeon), summing to 3.0 min.", "Our DFT code, r²SCAN relaxation, 4 runs (20 atoms): from 13 s (144 k-points, 2 steps) to 43 s (144 k-points, 12 steps) on 16 vCPUs (Intel Xeon), summing to 1.9 min.", "Our DFT code, r²SCAN single point with band energies, 2 runs (20 atoms, 160 k-points): 12 s (bands at 222 k-points) and 16 s (bands at 10 k-points) on 16 vCPUs (Intel Xeon).", "Our DFT code, r²SCAN single point with density of states (20 atoms, 80 k-points, 640-point k-mesh for the density of states): 17 s on 16 vCPUs (AMD EPYC).", "Our DFT code, r²SCAN+SOC single point with density of states (20 atoms, 80 k-points, 640-point k-mesh for the density of states): 76 s on 16 vCPUs (Intel Xeon).", "Our DFT code, r²SCAN+SOC single point with band energies (20 atoms, 80 k-points, bands at 11 k-points): 28 s on 16 vCPUs (Intel Xeon).", "Together these used 2.1 vCPU-hours."]}}